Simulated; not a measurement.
{"formula": "Ca2GaGeP", "space_group": "P2_1/m", "property": "Seebeck coefficient against doping and temperature", "of": {"carriers": "holes"}, "method": {"name": "Boltzmann equation at a constant relaxation time, on r²SCAN's bands with spin–orbit coupling and without rVV10", "program": "The DFT code and BoltzTraP2 26.3.1", "known_error": "In our tests on six undoped semimetals at 300 K, it had the wrong sign in four, and missed the measured coefficients by 9 to 177 μV/K. In later tests with the DFT code on ScAs and WSi₂, whose bands overlap by over 1 eV, it had the right signs, and missed their small coefficients by up to 7 μV/K. In our tests on 18 doped crystals with gaps under 1 eV in r²SCAN, it missed 76 measured coefficients by 24 μV/K in the median, and nine in ten by under 100. Our checks add no k-points between the lines that a note describes, so a value can occasionally be off by several times what they show, above all where many bands cross near an edge, as in a supercell."}, "notes": ["The undoped values hang on the gap, and the coefficient above all on the assumption that electrons and holes have the same relaxation time.", "Each mass is that of one parabolic band with as many holes and the same conductivity or Seebeck coefficient. Those are of the holes alone, and count the undoped crystal's own among them.", "The values without an axis are for grains of all orientations side by side. In so low a symmetry the axes are the conductivity's principal ones, which are found anew at each doping and temperature.", "While one sign of carrier conducts, the coefficient depends on how the relaxation time changes with energy, and not on its length. The second set of values has scattering in proportion to the density of states, which in doped crystals missed measurements by more, nearly always falling short, and sometimes had the wrong sign.", "Doping only moves the Fermi level in the static crystal's bands, which is crude at 10²¹ per cm³. Phonon drag and polarons are left out, and whether the crystal can be so doped or so heated isn't calculated."], "caution": "Some of these results are doubtful; see the notes after them.", "values": {"net_doping_per_cm3": [1e+18, 1e+19, 1e+20, 1e+21], "seebeck_coefficient_microvolt_per_K": {"300 K": [80, 152, 55, null], "600 K": [41, 72, 100, null], "900 K": [38, 50, 103, null]}, "seebeck_coefficient_with_scattering_by_density_of_states_microvolt_per_K": {"300 K": [181, 124, 22, null], "600 K": [127, 120, 49, null], "900 K": [102, 100, 66, null]}, "seebeck_coefficient_by_axis_microvolt_per_K": {"best conducting": {"300 K": [127, 159, 55, null], "600 K": [78, 101, 102, null], "900 K": [66, 76, 113, null]}, "second": {"300 K": [-143, 128, 56, null], "600 K": [-137, -88, 97, null], "900 K": [-113, -98, 72, null]}, "third": {"300 K": [25, 111, 51, null], "600 K": [14, 43, 79, null], "900 K": [20, 28, 38, null]}}, "conductivity_over_relaxation_time_1e18_per_ohm_m_s": {"300 K": [0.66, 1.4, 11, null], "600 K": [3.4, 3.6, 10, null], "900 K": [7.2, 7.4, 11, null]}, "conductivity_over_relaxation_time_by_axis_1e18_per_ohm_m_s": {"best conducting": {"300 K": [1.5, 3.5, 27, null], "600 K": [7.7, 8.6, 26, null], "900 K": [17, 17, 27, null]}, "second": {"300 K": [0.28, 0.4, 3.0, null], "600 K": [1.4, 1.4, 2.9, null], "900 K": [2.9, 2.8, 3.2, null]}, "third": {"300 K": [0.19, 0.35, 2.4, null], "600 K": [0.96, 1.0, 2.2, null], "900 K": [2.0, 2.0, 2.6, null]}}, "undoped_seebeck_coefficient_microvolt_per_K": {"300 K": 49, "600 K": 38, "900 K": 37}, "undoped_seebeck_coefficient_with_scattering_by_density_of_states_microvolt_per_K": {"300 K": 185, "600 K": 128, "900 K": 102}, "undoped_seebeck_coefficient_by_axis_microvolt_per_K": {"best conducting": {"300 K": 105, "600 K": 75, "900 K": 65}, "second": {"300 K": -184, "600 K": -142, "900 K": -115}, "third": {"300 K": -10, "600 K": 10, "900 K": 19}}, "undoped_conductivity_over_relaxation_time_1e18_per_ohm_m_s": {"300 K": 0.63, "600 K": 3.4, "900 K": 7.2}, "undoped_conductivity_over_relaxation_time_by_axis_1e18_per_ohm_m_s": {"best conducting": {"300 K": 1.4, "600 K": 7.7, "900 K": 17}, "second": {"300 K": 0.29, "600 K": 1.4, "900 K": 2.9}, "third": {"300 K": 0.19, "600 K": 0.96, "900 K": 2.0}}, "undoped_carriers_of_each_sign_per_cm3": {"300 K": 3.3e+18, "600 K": 2.1e+19, "900 K": 5.3e+19}, "fermi_level_below_the_valence_band_top_eV": {"300 K": [0.0, 0.03, 0.19, null], "600 K": [0.03, 0.04, 0.17, null], "900 K": [0.07, 0.07, 0.16, null]}, "conductivity_mass_in_electron_masses": {"300 K": [0.21, 0.22, 0.26, null], "600 K": [0.25, 0.25, 0.28, null], "900 K": [0.29, 0.29, 0.32, null]}, "seebeck_mass_in_electron_masses": {"300 K": [0.36, 0.37, 0.4, null], "600 K": [0.39, 0.39, 0.41, null], "900 K": [0.42, 0.42, 0.43, null]}, "highest_power_factor_over_relaxation_time_1e10_W_per_m_K2_s": {"300 K": 4.1, "600 K": 10, "900 K": 16}, "doping_at_that_power_factor_per_cm3": {"300 K": 3e+19, "600 K": 1e+20, "900 K": 2e+20}, "seebeck_coefficient_at_that_power_factor_microvolt_per_K": {"300 K": 112, "600 K": 96, "900 K": 93}, "with_a_coefficient_of_at_least_100_microvolt_per_K": {"highest_power_factor_over_relaxation_time_1e10_W_per_m_K2_s": {"600 K": 10, "900 K": 15}, "doping_at_that_power_factor_per_cm3": {"600 K": 1e+20, "900 K": 2e+20}, "seebeck_coefficient_at_that_power_factor_microvolt_per_K": {"600 K": 100, "900 K": 100}}, "gap_of_these_bands_eV": 0.08}, "structure": {"cell": {"a": 7.187, "b": 4.098, "c": 8.721, "beta": 106.81}, "sites": [["Ca", "2e", 0.1724, 0.25, 0.3989], ["Ca", "2e", 0.229, 0.25, 0.969], ["Ga", "2e", 0.4988, 0.25, 0.7282], ["Ge", "2e", 0.6996, 0.25, 0.3042], ["P", "2e", 0.8285, 0.25, 0.8225]], "relaxed_in": "r²SCAN+rVV10", "starting_structure": "a calculated one from the Alexandria database"}, "ground_state": {"method": "r²SCAN+rVV10", "program": "dft", "energy_above_hull_meV_per_atom": 70, "magnetic_order": "none"}, "notes_on_the_results": {"notes": ["The undoped crystal's own electrons and holes change the coefficient by 10 μV/K or more up to 10¹⁹ per cm³ at 300 K, up to 10¹⁹ at 600 K and up to 10²⁰ at 900 K, and the second set's often at heavier doping and lower temperature too. Those values hang on the gap, and on giving electrons and holes the same relaxation time. r²SCAN usually makes a gap too narrow. HSE06 gives these bands a gap of 0.34 eV.", "The bands have a gap of 0.08 eV, against a gap of 0.08 eV without spin–orbit coupling. A narrow gap or an overlap can change much with the method, and these results with it.", "Within 0.3 eV of their top, the valence bands have maxima at Γ (one valley).", "The sums count the calculated bands' states within 1.2 eV of the band edges, with BoltzTraP2's limit on the Fermi function's argument (fd._FD_XMAX) set to 60. For the second set, our script finds the mean squared velocity at each energy in bins of 0.005 meV, on up to eight randomly shifted k-meshes.", "BoltzTraP2 interpolated the bands from 1,623 k-points that symmetry leaves distinct, and misses further points near the edges by about 1 meV. The crystal's lattice planes lie up to 8.3 Å apart, so each k-point near a band edge was put on a line of 12 across the zone, at right angles to those planes. As a check, the sums were repeated with lines of half as many, and with a Fourier series that is smoother from one line to the next, and on a coarser mesh of the interpolated bands, each time with other random shifts. That changes the given tables of Seebeck coefficients and conductivities by 5% or less, with a coefficient's size taken as at least 86 μV/K and at most 500.", "A null Seebeck coefficient at one doping is where the Fermi level would lie over 0.5 eV beyond the gap, which wasn't calculated.", "The highest power factor is sought among the dopings of 10¹⁷ to 10²¹ per cm³ that give the coefficient the carriers' own sign, and leave the Fermi level within 0.5 eV of the gap. At 600 and 900 K its coefficient is under 100 μV/K in size, so the carriers' own conduction of heat would leave a poor thermoelectric.", "The remaining notes are on the crystal's structure and ground state.", "In r²SCAN+rVV10, a gap as narrow as this crystal's is often half the real one, or less."]}, "run_times": {"this_property": ["r²SCAN single point, 2 runs (10 atoms): 7 s (36 k-points) and 16 s (168 k-points) on 4 vCPUs (AMD EPYC).", "r²SCAN single point with band energies (10 atoms, 96 k-points, bands at 155 k-points): 10 s on 16 vCPUs (AMD EPYC).", "r²SCAN single point with band energies, 3 runs (10 atoms, 96 k-points): from 14 s (bands at 21 k-points) to 14 s (bands at 15 k-points) on 4 vCPUs (AMD EPYC), summing to 42 s.", "r²SCAN+SOC single point with band energies, 4 runs (10 atoms, 72 k-points): from 12 s (bands at 52 k-points) to 81 s (bands at 257 k-points) on 16 vCPUs, summing to 3.1 min.", "r²SCAN+SOC single point with band energies, 5 runs (10 atoms, 72 k-points, bands at 207 k-points): 1.7 to 3.0 min each on 16 vCPUs (Intel Xeon), summing to 10 min.", "BoltzTraP2, band interpolation and Boltzmann transport, 4 runs (10 atoms, 8 bands): from 29 s to 58 s (both of those: 1,623 irreducible k-points) on 4 vCPUs (AMD EPYC), summing to 3.2 min.", "BoltzTraP2, band interpolation and search for valleys (10 atoms, 8 bands, 594 irreducible k-points): 18 s on 4 vCPUs (Intel Xeon).", "Together these used 3.9 vCPU-hours."]}}